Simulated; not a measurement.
{"series": "A free film of polar orthorhombic (Pca2₁) HfO2 with (101) faces, 8 layers of cations thick, in a 1×2 cell, at its crystal's own lattice", "what_changes": "what cancels the polarisation's bound charge", "about": "These values are gathered from the members' own records, and the series may have further members that aren't given here. A pair of members is compared in the methods that have both. The methods disagree on it if two put it in opposite orders, each by more than any stated margin, and it's otherwise too close to tell if one is within that margin. Signs are counted likewise. A percentage is null where the mean size is within the margin. Agreement between methods doesn't show that they're right.", "quantities": [{"quantity": "the film's energy over the compound's usual crystal, against free HF and H2O at 0 K, in meV per cation", "methods_and_checks": ["Single points, in VASP unless another code is named, on r²SCAN+rVV10 structures that the learned potential PET-MAD searched, at 0 K with static nuclei. One-shot HSE06 is HSE06's energy and levels on r²SCAN+rVV10's orbitals, without self-consistency. It hasn't been checked against measurements. A search with twice the effort, from another seed, found a lower form, by over 0.02 J/m², in 3 of 34 films with an ending or moved ions that keep their phase. The largest gain was 0.09 J/m², or 8% of their mean surface energy. The records give the forms so found, but a film with no such start may have missed as much."], "members": [{"member": "1 × (F⁻ added on the polarisation's positive face and O replaced by F on its negative one)", "note": "Its faces have over 11 μC/cm² of uncancelled charge. The bare film that its change counts from is only metastable, 0.27 J/m² over one that has left the phase, in r²SCAN+rVV10.", "r²SCAN+rVV10": 559.2, "r²SCAN": 501.5, "PBEsol": 475.5, "LDA": 527.7, "one-shot HSE06": 472.6}, {"member": "3 × (F⁻ added on the polarisation's positive face and O replaced by F on its negative one)", "note": "Its faces have over 11 μC/cm² of uncancelled charge. The bare film that its change counts from is only metastable, 0.27 J/m² over one that has left the phase, in r²SCAN+rVV10.", "r²SCAN+rVV10": 369.1, "r²SCAN": 319.0, "PBEsol": 304.9, "LDA": 345.0, "one-shot HSE06": 305.8}], "agreement": {"margin": 3.0, "all methods": {"on_each_member's_sign": {"agree": 2, "disagree": 0}, "on_each_pair's_order": {"agree": 1, "disagree": 0}}, "r²SCAN against r²SCAN+rVV10": {"on_each_member's_sign": {"agree": 2, "disagree": 0}, "on_each_pair's_order": {"agree": 1, "disagree": 0}, "mean_difference": -53.9, "mean_absolute_difference_as_percent_of_the_mean_size": 11.6, "mean_absolute_difference_in_changes_between_members_as_percent_of_their_mean_size": 4.0}, "PBEsol against r²SCAN+rVV10": {"on_each_member's_sign": {"agree": 2, "disagree": 0}, "on_each_pair's_order": {"agree": 1, "disagree": 0}, "mean_difference": -74.0, "mean_absolute_difference_as_percent_of_the_mean_size": 15.9, "mean_absolute_difference_in_changes_between_members_as_percent_of_their_mean_size": 10.3}, "LDA against r²SCAN+rVV10": {"on_each_member's_sign": {"agree": 2, "disagree": 0}, "on_each_pair's_order": {"agree": 1, "disagree": 0}, "mean_difference": -27.8, "mean_absolute_difference_as_percent_of_the_mean_size": 6.0, "mean_absolute_difference_in_changes_between_members_as_percent_of_their_mean_size": 3.9}, "one-shot HSE06 against r²SCAN+rVV10": {"on_each_member's_sign": {"agree": 2, "disagree": 0}, "on_each_pair's_order": {"agree": 1, "disagree": 0}, "mean_difference": -75.0, "mean_absolute_difference_as_percent_of_the_mean_size": 16.1, "mean_absolute_difference_in_changes_between_members_as_percent_of_their_mean_size": 12.3}}}, {"quantity": "the film's gap, in eV", "methods_and_checks": [{"for": ["1 × (F⁻ added on the polarisation's positive face and O replaced by F on its negative one)", "1 × (O²⁻ added on the polarisation's positive face and O²⁻ taken off on its negative one)", "3 × (F⁻ added on the polarisation's positive face and O replaced by F on its negative one)"], "about": "Single points, in VASP unless another code is named, on r²SCAN+rVV10 structures that the learned potential PET-MAD searched, at 0 K with static nuclei. One-shot HSE06 is HSE06's energy and levels on r²SCAN+rVV10's orbitals, without self-consistency. The crystals' ionisation energies in HSE06, one-shot or self-consistent, against 9 from photoemission on oxides and GaN: 7% off on average (our mark is 10%), and 3 are too large in size; the changes between them are 71% off (mark 50%), and 24 of 27 go the right way. This missed our marks. A search with twice the effort, from another seed, found a lower form, by over 0.02 J/m², in 3 of 34 films with an ending or moved ions that keep their phase. The largest gain was 0.09 J/m², or 8% of their mean surface energy. The records give the forms so found, but a film with no such start may have missed as much. One-shot gaps are wider than self-consistent ones by 10% in TiO2, 32% in CeO2, and within 5% of them in our other compounds that had both."}, {"for": ["1 × (OH⁻ added on the polarisation's positive face and H⁺ added on its negative one)", "3 × (OH⁻ added on the polarisation's positive face and H⁺ added on its negative one)"], "about": "Single points, in VASP unless another code is named, on r²SCAN+rVV10 structures that the learned potential PET-MAD searched, at 0 K with static nuclei. One-shot HSE06 is HSE06's energy and levels on r²SCAN+rVV10's orbitals, without self-consistency. The crystals' ionisation energies in HSE06, one-shot or self-consistent, against 9 from photoemission on oxides and GaN: 7% off on average (our mark is 10%), and 3 are too large in size; the changes between them are 71% off (mark 50%), and 24 of 27 go the right way. This missed our marks. A search with twice the effort, from another seed, found a lower form, by over 0.02 J/m², in 3 of 34 films with an ending or moved ions that keep their phase. The largest gain was 0.09 J/m², or 8% of their mean surface energy. The records give the forms so found, but a film with no such start may have missed as much. With hydrogen on the faces, the levels depend on which of several nearly tied arrangements is lowest. In 33 of our first 94 watered films with several forms, those within 0.1 eV of each other differed by over 0.5 eV in the vacuum's step, and by up to 1.9 eV, or 30% of an ionisation energy. One-shot gaps are wider than self-consistent ones by 10% in TiO2, 32% in CeO2, and within 5% of them in our other compounds that had both."}], "members": [{"member": "1 × (F⁻ added on the polarisation's positive face and O replaced by F on its negative one)", "note": "Its faces have over 11 μC/cm² of uncancelled charge. The bare film that its change counts from is only metastable, 0.27 J/m² over one that has left the phase, in r²SCAN+rVV10.", "r²SCAN+rVV10": 3.17, "one-shot HSE06": 4.21}, {"member": "1 × (OH⁻ added on the polarisation's positive face and H⁺ added on its negative one)", "note": "Its faces have over 11 μC/cm² of uncancelled charge. The bare film that its change counts from is only metastable, 0.27 J/m² over one that has left the phase, in r²SCAN+rVV10.", "r²SCAN+rVV10": 3.11, "one-shot HSE06": 4.16}, {"member": "1 × (O²⁻ added on the polarisation's positive face and O²⁻ taken off on its negative one)", "note": "The bare film that its change counts from is only metastable, 0.27 J/m² over one that has left the phase, in r²SCAN+rVV10.", "r²SCAN+rVV10": 4.12, "one-shot HSE06": 5.26}, {"member": "3 × (F⁻ added on the polarisation's positive face and O replaced by F on its negative one)", "note": "Its faces have over 11 μC/cm² of uncancelled charge. The bare film that its change counts from is only metastable, 0.27 J/m² over one that has left the phase, in r²SCAN+rVV10.", "r²SCAN+rVV10": 3.63, "one-shot HSE06": 4.85}, {"member": "3 × (OH⁻ added on the polarisation's positive face and H⁺ added on its negative one)", "note": "Its faces have over 11 μC/cm² of uncancelled charge. The bare film that its change counts from is only metastable, 0.27 J/m² over one that has left the phase, in r²SCAN+rVV10.", "r²SCAN+rVV10": 3.78, "one-shot HSE06": 4.79}], "agreement": {"margin": 0.05, "one-shot HSE06 against r²SCAN+rVV10": {"on_each_member's_sign": {"agree": 5, "disagree": 0}, "on_each_pair's_order": {"agree": 8, "disagree": 1, "too_close_to_tell": 1}, "mean_difference": 1.09, "mean_absolute_difference_as_percent_of_the_mean_size": 30.7, "mean_absolute_difference_in_changes_between_members_as_percent_of_their_mean_size": 19.8}}}, {"quantity": "the energy of the change from the bare film, against free HF and H2O at 0 K, in eV for each pair of charges", "methods_and_checks": ["Single points, in VASP unless another code is named, on r²SCAN+rVV10 structures that the learned potential PET-MAD searched, at 0 K with static nuclei. One-shot HSE06 is HSE06's energy and levels on r²SCAN+rVV10's orbitals, without self-consistency. It hasn't been checked against measurements. A search with twice the effort, from another seed, found a lower form, by over 0.02 J/m², in 3 of 34 films with an ending or moved ions that keep their phase. The largest gain was 0.09 J/m², or 8% of their mean surface energy. The records give the forms so found, but a film with no such start may have missed as much."], "members": [{"member": "1 × (F⁻ added on the polarisation's positive face and O replaced by F on its negative one)", "note": "Its faces have over 11 μC/cm² of uncancelled charge. The bare film that its change counts from is only metastable, 0.27 J/m² over one that has left the phase, in r²SCAN+rVV10.", "r²SCAN+rVV10": -5.072, "r²SCAN": -4.993, "PBEsol": -4.603, "LDA": -4.714, "one-shot HSE06": -4.724}, {"member": "3 × (F⁻ added on the polarisation's positive face and O replaced by F on its negative one)", "note": "Its faces have over 11 μC/cm² of uncancelled charge. The bare film that its change counts from is only metastable, 0.27 J/m² over one that has left the phase, in r²SCAN+rVV10.", "r²SCAN+rVV10": -3.718, "r²SCAN": -3.611, "PBEsol": -3.354, "LDA": -3.521, "one-shot HSE06": -3.354}], "agreement": {"margin": 0.03, "all methods": {"on_each_member's_sign": {"agree": 2, "disagree": 0}, "on_each_pair's_order": {"agree": 1, "disagree": 0}}, "r²SCAN against r²SCAN+rVV10": {"on_each_member's_sign": {"agree": 2, "disagree": 0}, "on_each_pair's_order": {"agree": 1, "disagree": 0}, "mean_difference": 0.093, "mean_absolute_difference_as_percent_of_the_mean_size": 2.1, "mean_absolute_difference_in_changes_between_members_as_percent_of_their_mean_size": 2.1}, "PBEsol against r²SCAN+rVV10": {"on_each_member's_sign": {"agree": 2, "disagree": 0}, "on_each_pair's_order": {"agree": 1, "disagree": 0}, "mean_difference": 0.417, "mean_absolute_difference_as_percent_of_the_mean_size": 9.5, "mean_absolute_difference_in_changes_between_members_as_percent_of_their_mean_size": 7.8}, "LDA against r²SCAN+rVV10": {"on_each_member's_sign": {"agree": 2, "disagree": 0}, "on_each_pair's_order": {"agree": 1, "disagree": 0}, "mean_difference": 0.277, "mean_absolute_difference_as_percent_of_the_mean_size": 6.3, "mean_absolute_difference_in_changes_between_members_as_percent_of_their_mean_size": 11.9}, "one-shot HSE06 against r²SCAN+rVV10": {"on_each_member's_sign": {"agree": 2, "disagree": 0}, "on_each_pair's_order": {"agree": 1, "disagree": 0}, "mean_difference": 0.356, "mean_absolute_difference_as_percent_of_the_mean_size": 8.1, "mean_absolute_difference_in_changes_between_members_as_percent_of_their_mean_size": 1.2}}}, {"quantity": "the vacuum's level beside the polarisation's negative face, over that beside its positive one, in eV", "methods_and_checks": [{"for": ["1 × (F⁻ added on the polarisation's positive face and O replaced by F on its negative one)", "1 × (O²⁻ added on the polarisation's positive face and O²⁻ taken off on its negative one)", "3 × (F⁻ added on the polarisation's positive face and O replaced by F on its negative one)"], "about": "Single points, in VASP unless another code is named, on r²SCAN+rVV10 structures that the learned potential PET-MAD searched, at 0 K with static nuclei. One-shot HSE06 is HSE06's energy and levels on r²SCAN+rVV10's orbitals, without self-consistency. It hasn't been checked against measurements. A search with twice the effort, from another seed, found a lower form, by over 0.02 J/m², in 3 of 34 films with an ending or moved ions that keep their phase. The largest gain was 0.09 J/m², or 8% of their mean surface energy. The records give the forms so found, but a film with no such start may have missed as much."}, {"for": ["1 × (OH⁻ added on the polarisation's positive face and H⁺ added on its negative one)", "3 × (OH⁻ added on the polarisation's positive face and H⁺ added on its negative one)"], "about": "Single points, in VASP unless another code is named, on r²SCAN+rVV10 structures that the learned potential PET-MAD searched, at 0 K with static nuclei. One-shot HSE06 is HSE06's energy and levels on r²SCAN+rVV10's orbitals, without self-consistency. It hasn't been checked against measurements. A search with twice the effort, from another seed, found a lower form, by over 0.02 J/m², in 3 of 34 films with an ending or moved ions that keep their phase. The largest gain was 0.09 J/m², or 8% of their mean surface energy. The records give the forms so found, but a film with no such start may have missed as much. With hydrogen on the faces, the levels depend on which of several nearly tied arrangements is lowest. In 33 of our first 94 watered films with several forms, those within 0.1 eV of each other differed by over 0.5 eV in the vacuum's step, and by up to 1.9 eV, or 30% of an ionisation energy."}], "members": [{"member": "1 × (F⁻ added on the polarisation's positive face and O replaced by F on its negative one)", "note": "Its faces have over 11 μC/cm² of uncancelled charge. The bare film that its change counts from is only metastable, 0.27 J/m² over one that has left the phase, in r²SCAN+rVV10.", "r²SCAN+rVV10": 1.48, "r²SCAN": 1.48, "PBEsol": 1.38, "LDA": 1.38}, {"member": "1 × (OH⁻ added on the polarisation's positive face and H⁺ added on its negative one)", "note": "Its faces have over 11 μC/cm² of uncancelled charge. The bare film that its change counts from is only metastable, 0.27 J/m² over one that has left the phase, in r²SCAN+rVV10.", "r²SCAN+rVV10": 0.93, "r²SCAN": 0.93, "PBEsol": 0.86, "LDA": 0.87}, {"member": "1 × (O²⁻ added on the polarisation's positive face and O²⁻ taken off on its negative one)", "note": "The bare film that its change counts from is only metastable, 0.27 J/m² over one that has left the phase, in r²SCAN+rVV10.", "r²SCAN+rVV10": -0.63, "r²SCAN": -0.63, "PBEsol": -0.57, "LDA": -0.55}, {"member": "3 × (F⁻ added on the polarisation's positive face and O replaced by F on its negative one)", "note": "Its faces have over 11 μC/cm² of uncancelled charge. The bare film that its change counts from is only metastable, 0.27 J/m² over one that has left the phase, in r²SCAN+rVV10.", "r²SCAN+rVV10": -1.24, "r²SCAN": -1.24, "PBEsol": -1.13, "LDA": -1.11}, {"member": "3 × (OH⁻ added on the polarisation's positive face and H⁺ added on its negative one)", "note": "Its faces have over 11 μC/cm² of uncancelled charge. The bare film that its change counts from is only metastable, 0.27 J/m² over one that has left the phase, in r²SCAN+rVV10.", "r²SCAN+rVV10": -0.83, "r²SCAN": -0.83, "PBEsol": -0.77, "LDA": -0.78}], "agreement": {"margin": 0.05, "all methods": {"on_each_member's_sign": {"agree": 5, "disagree": 0}, "on_each_pair's_order": {"agree": 10, "disagree": 0}}, "r²SCAN against r²SCAN+rVV10": {"on_each_member's_sign": {"agree": 5, "disagree": 0}, "on_each_pair's_order": {"agree": 10, "disagree": 0}, "mean_difference": 0.0, "mean_absolute_difference_as_percent_of_the_mean_size": 0.0, "mean_absolute_difference_in_changes_between_members_as_percent_of_their_mean_size": 0.0}, "PBEsol against r²SCAN+rVV10": {"on_each_member's_sign": {"agree": 5, "disagree": 0}, "on_each_pair's_order": {"agree": 10, "disagree": 0}, "mean_difference": 0.012, "mean_absolute_difference_as_percent_of_the_mean_size": 7.8, "mean_absolute_difference_in_changes_between_members_as_percent_of_their_mean_size": 7.6}, "LDA against r²SCAN+rVV10": {"on_each_member's_sign": {"agree": 5, "disagree": 0}, "on_each_pair's_order": {"agree": 10, "disagree": 0}, "mean_difference": 0.02, "mean_absolute_difference_as_percent_of_the_mean_size": 8.2, "mean_absolute_difference_in_changes_between_members_as_percent_of_their_mean_size": 8.3}}}, {"quantity": "the polar shift in the film's middle, as a percentage of the crystal's", "methods_and_checks": [{"for": ["1 × (F⁻ added on the polarisation's positive face and O replaced by F on its negative one)", "1 × (O²⁻ added on the polarisation's positive face and O²⁻ taken off on its negative one)", "3 × (F⁻ added on the polarisation's positive face and O replaced by F on its negative one)"], "about": "Single points, in VASP unless another code is named, on r²SCAN+rVV10 structures that the learned potential PET-MAD searched, at 0 K with static nuclei. One-shot HSE06 is HSE06's energy and levels on r²SCAN+rVV10's orbitals, without self-consistency. It hasn't been checked against measurements. A search with twice the effort, from another seed, found a lower form, by over 0.02 J/m², in 3 of 34 films with an ending or moved ions that keep their phase. The largest gain was 0.09 J/m², or 8% of their mean surface energy. The records give the forms so found, but a film with no such start may have missed as much."}, {"for": ["1 × (OH⁻ added on the polarisation's positive face and H⁺ added on its negative one)", "3 × (OH⁻ added on the polarisation's positive face and H⁺ added on its negative one)"], "about": "Single points, in VASP unless another code is named, on r²SCAN+rVV10 structures that the learned potential PET-MAD searched, at 0 K with static nuclei. One-shot HSE06 is HSE06's energy and levels on r²SCAN+rVV10's orbitals, without self-consistency. It hasn't been checked against measurements. A search with twice the effort, from another seed, found a lower form, by over 0.02 J/m², in 3 of 34 films with an ending or moved ions that keep their phase. The largest gain was 0.09 J/m², or 8% of their mean surface energy. The records give the forms so found, but a film with no such start may have missed as much. With hydrogen on the faces, the levels depend on which of several nearly tied arrangements is lowest. In 33 of our first 94 watered films with several forms, those within 0.1 eV of each other differed by over 0.5 eV in the vacuum's step, and by up to 1.9 eV, or 30% of an ionisation energy."}], "members": [{"member": "1 × (F⁻ added on the polarisation's positive face and O replaced by F on its negative one)", "note": "Its faces have over 11 μC/cm² of uncancelled charge. The bare film that its change counts from is only metastable, 0.27 J/m² over one that has left the phase, in r²SCAN+rVV10.", "r²SCAN+rVV10": 83.0}, {"member": "1 × (OH⁻ added on the polarisation's positive face and H⁺ added on its negative one)", "note": "Its faces have over 11 μC/cm² of uncancelled charge. The bare film that its change counts from is only metastable, 0.27 J/m² over one that has left the phase, in r²SCAN+rVV10.", "r²SCAN+rVV10": 83.0}, {"member": "1 × (O²⁻ added on the polarisation's positive face and O²⁻ taken off on its negative one)", "note": "The bare film that its change counts from is only metastable, 0.27 J/m² over one that has left the phase, in r²SCAN+rVV10.", "r²SCAN+rVV10": 106.0}, {"member": "3 × (F⁻ added on the polarisation's positive face and O replaced by F on its negative one)", "note": "Its faces have over 11 μC/cm² of uncancelled charge. The bare film that its change counts from is only metastable, 0.27 J/m² over one that has left the phase, in r²SCAN+rVV10.", "r²SCAN+rVV10": 132.0}, {"member": "3 × (OH⁻ added on the polarisation's positive face and H⁺ added on its negative one)", "note": "Its faces have over 11 μC/cm² of uncancelled charge. The bare film that its change counts from is only metastable, 0.27 J/m² over one that has left the phase, in r²SCAN+rVV10.", "r²SCAN+rVV10": 137.0}]}, {"quantity": "the film's energy over the compound's usual crystal, against free H2O at 0 K, in meV per cation", "methods_and_checks": ["Single points, in VASP unless another code is named, on r²SCAN+rVV10 structures that the learned potential PET-MAD searched, at 0 K with static nuclei. One-shot HSE06 is HSE06's energy and levels on r²SCAN+rVV10's orbitals, without self-consistency. It hasn't been checked against measurements. A search with twice the effort, from another seed, found a lower form, by over 0.02 J/m², in 3 of 34 films with an ending or moved ions that keep their phase. The largest gain was 0.09 J/m², or 8% of their mean surface energy. The records give the forms so found, but a film with no such start may have missed as much."], "members": [{"member": "1 × (OH⁻ added on the polarisation's positive face and H⁺ added on its negative one)", "note": "Its faces have over 11 μC/cm² of uncancelled charge. The bare film that its change counts from is only metastable, 0.27 J/m² over one that has left the phase, in r²SCAN+rVV10.", "r²SCAN+rVV10": 590.0, "r²SCAN": 536.0, "PBEsol": 505.7, "LDA": 552.0, "one-shot HSE06": 508.5}, {"member": "3 × (OH⁻ added on the polarisation's positive face and H⁺ added on its negative one)", "note": "Its faces have over 11 μC/cm² of uncancelled charge. The bare film that its change counts from is only metastable, 0.27 J/m² over one that has left the phase, in r²SCAN+rVV10.", "r²SCAN+rVV10": 444.2, "r²SCAN": 406.1, "PBEsol": 378.3, "LDA": 401.3, "one-shot HSE06": 400.9}], "agreement": {"margin": 3.0, "all methods": {"on_each_member's_sign": {"agree": 2, "disagree": 0}, "on_each_pair's_order": {"agree": 1, "disagree": 0}}, "r²SCAN against r²SCAN+rVV10": {"on_each_member's_sign": {"agree": 2, "disagree": 0}, "on_each_pair's_order": {"agree": 1, "disagree": 0}, "mean_difference": -46.0, "mean_absolute_difference_as_percent_of_the_mean_size": 8.9, "mean_absolute_difference_in_changes_between_members_as_percent_of_their_mean_size": 10.9}, "PBEsol against r²SCAN+rVV10": {"on_each_member's_sign": {"agree": 2, "disagree": 0}, "on_each_pair's_order": {"agree": 1, "disagree": 0}, "mean_difference": -75.1, "mean_absolute_difference_as_percent_of_the_mean_size": 14.5, "mean_absolute_difference_in_changes_between_members_as_percent_of_their_mean_size": 12.6}, "LDA against r²SCAN+rVV10": {"on_each_member's_sign": {"agree": 2, "disagree": 0}, "on_each_pair's_order": {"agree": 1, "disagree": 0}, "mean_difference": -40.4, "mean_absolute_difference_as_percent_of_the_mean_size": 7.8, "mean_absolute_difference_in_changes_between_members_as_percent_of_their_mean_size": 3.4}, "one-shot HSE06 against r²SCAN+rVV10": {"on_each_member's_sign": {"agree": 2, "disagree": 0}, "on_each_pair's_order": {"agree": 1, "disagree": 0}, "mean_difference": -62.4, "mean_absolute_difference_as_percent_of_the_mean_size": 12.1, "mean_absolute_difference_in_changes_between_members_as_percent_of_their_mean_size": 26.2}}}, {"quantity": "the energy of the change from the bare film, against free H2O at 0 K, in eV for each pair of charges", "methods_and_checks": ["Single points, in VASP unless another code is named, on r²SCAN+rVV10 structures that the learned potential PET-MAD searched, at 0 K with static nuclei. One-shot HSE06 is HSE06's energy and levels on r²SCAN+rVV10's orbitals, without self-consistency. It hasn't been checked against measurements. A search with twice the effort, from another seed, found a lower form, by over 0.02 J/m², in 3 of 34 films with an ending or moved ions that keep their phase. The largest gain was 0.09 J/m², or 8% of their mean surface energy. The records give the forms so found, but a film with no such start may have missed as much."], "members": [{"member": "1 × (OH⁻ added on the polarisation's positive face and H⁺ added on its negative one)", "note": "Its faces have over 11 μC/cm² of uncancelled charge. The bare film that its change counts from is only metastable, 0.27 J/m² over one that has left the phase, in r²SCAN+rVV10.", "r²SCAN+rVV10": -4.085, "r²SCAN": -3.889, "PBEsol": -3.637, "LDA": -3.936, "one-shot HSE06": -3.574}, {"member": "3 × (OH⁻ added on the polarisation's positive face and H⁺ added on its negative one)", "note": "Its faces have over 11 μC/cm² of uncancelled charge. The bare film that its change counts from is only metastable, 0.27 J/m² over one that has left the phase, in r²SCAN+rVV10.", "r²SCAN+rVV10": -2.917, "r²SCAN": -2.682, "PBEsol": -2.571, "LDA": -2.92, "one-shot HSE06": -2.339}], "agreement": {"margin": 0.03, "all methods": {"on_each_member's_sign": {"agree": 2, "disagree": 0}, "on_each_pair's_order": {"agree": 1, "disagree": 0}}, "r²SCAN against r²SCAN+rVV10": {"on_each_member's_sign": {"agree": 2, "disagree": 0}, "on_each_pair's_order": {"agree": 1, "disagree": 0}, "mean_difference": 0.216, "mean_absolute_difference_as_percent_of_the_mean_size": 6.2, "mean_absolute_difference_in_changes_between_members_as_percent_of_their_mean_size": 3.3}, "PBEsol against r²SCAN+rVV10": {"on_each_member's_sign": {"agree": 2, "disagree": 0}, "on_each_pair's_order": {"agree": 1, "disagree": 0}, "mean_difference": 0.397, "mean_absolute_difference_as_percent_of_the_mean_size": 11.3, "mean_absolute_difference_in_changes_between_members_as_percent_of_their_mean_size": 8.7}, "LDA against r²SCAN+rVV10": {"on_each_member's_sign": {"agree": 2, "disagree": 0}, "on_each_pair's_order": {"agree": 1, "disagree": 0}, "mean_difference": 0.073, "mean_absolute_difference_as_percent_of_the_mean_size": 2.2, "mean_absolute_difference_in_changes_between_members_as_percent_of_their_mean_size": 13.0}, "one-shot HSE06 against r²SCAN+rVV10": {"on_each_member's_sign": {"agree": 2, "disagree": 0}, "on_each_pair's_order": {"agree": 1, "disagree": 0}, "mean_difference": 0.544, "mean_absolute_difference_as_percent_of_the_mean_size": 15.6, "mean_absolute_difference_in_changes_between_members_as_percent_of_their_mean_size": 5.7}}}]}